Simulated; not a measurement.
{"material": "amorphous Nb₅₇La₄₃ oxide", "nominal_atomic_percent": {"La": 14.01, "Nb": 18.57, "O": 67.43}, "how_its_cells_were_made": "The learned potential PET-MAD-S 1.6 cooled 6 melts of about 98 atoms (starting temperature 3500 to 4300 K) at 78 to 94 K/ps, with its pressure corrected to DFT's, to 45% of their starting temperature, and then to 300 K in a few ps. VASP, in r²SCAN+rVV10 without spin, then relaxed each glass's atoms and volume at 0 K. Springs kept the hot anions from pairing. So fast a quench leaves more disorder than a real glass has, and the composition may really crystallise or unmix.", "cell": "Number 5 of 6. One cell's values scatter about the glass's.", "atoms_in_the_cell": {"La": 14, "Nb": 18, "O": 66}, "structure": {"method": "A learned potential's quench, last relaxed in r²SCAN+rVV10 by our DFT code.", "cubic_cell_side_angstrom": 11.109, "positions_angstrom": {"La": [[2.69, 7.64, 4.46], [9.85, 1.26, 9.52], [7.68, 9.22, 1.2], [1.53, 6.44, 0.87], [2.31, 7.01, 8.08], [2.58, 2.67, 10.12], [5.72, 6.97, 6.56], [10.0, 8.11, 9.72], [4.06, 3.77, 2.57], [9.43, 9.48, 5.82], [2.41, 3.96, 6.35], [7.69, 3.92, 4.17], [7.57, 4.68, 0.22], [4.67, 8.73, 10.45]], "Nb": [[10.46, 4.82, 9.1], [9.73, 1.16, 2.06], [10.42, 6.11, 6.18], [7.23, 10.06, 8.55], [5.43, 6.9, 2.5], [6.92, 0.61, 3.78], [9.35, 6.71, 2.8], [7.51, 3.95, 7.77], [0.7, 4.01, 3.2], [6.81, 1.39, 0.5], [3.52, 10.48, 7.51], [3.86, 0.02, 1.86], [5.07, 2.03, 6.42], [1.3, 0.09, 4.73], [1.49, 10.42, 10.1], [4.59, 5.5, 9.92], [11.04, 9.33, 1.98], [10.37, 2.34, 5.81]], "O": [[5.38, 8.61, 1.62], [10.86, 2.61, 2.2], [3.41, 1.71, 1.4], [8.71, 10.92, 7.78], [3.23, 6.84, 10.53], [6.49, 2.38, 7.7], [10.28, 7.66, 7.27], [0.54, 5.14, 7.52], [4.78, 7.12, 8.63], [9.87, 10.55, 0.82], [7.61, 10.3, 4.65], [3.41, 8.88, 6.57], [9.75, 8.78, 3.28], [8.81, 3.44, 9.19], [3.2, 4.77, 8.79], [5.46, 11.1, 0.57], [9.19, 5.85, 10.16], [5.28, 11.04, 3.22], [6.35, 4.93, 8.97], [0.49, 6.37, 9.74], [6.45, 2.29, 2.24], [0.29, 3.51, 9.97], [2.71, 9.19, 8.99], [10.52, 0.44, 5.52], [2.81, 0.46, 9.09], [8.66, 2.85, 6.33], [3.62, 6.37, 2.35], [4.08, 4.2, 0.1], [0.09, 11.07, 2.87], [2.24, 0.3, 6.37], [9.17, 5.2, 7.47], [7.65, 0.27, 10.15], [7.38, 8.73, 7.21], [2.26, 4.53, 4.06], [3.52, 6.1, 6.23], [0.06, 5.82, 2.83], [0.93, 6.63, 5.51], [4.24, 3.03, 5.06], [0.08, 2.43, 7.41], [3.74, 2.45, 7.64], [7.56, 8.77, 9.94], [8.79, 4.98, 2.3], [9.14, 6.61, 4.76], [1.4, 8.3, 2.47], [5.3, 10.22, 8.58], [9.9, 7.67, 1.14], [8.88, 1.73, 3.7], [0.89, 0.94, 10.78], [6.8, 4.85, 6.21], [7.84, 0.18, 2.06], [0.87, 9.45, 5.03], [1.73, 4.14, 1.6], [6.27, 2.78, 10.64], [10.5, 4.21, 4.94], [5.19, 7.51, 4.25], [6.02, 5.05, 2.76], [4.87, 0.19, 6.31], [2.97, 10.08, 0.58], [6.58, 1.98, 5.01], [8.81, 2.08, 0.6], [5.8, 6.33, 0.21], [2.7, 10.9, 3.44], [0.71, 8.9, 0.06], [0.98, 2.25, 4.58], [0.02, 10.22, 8.98], [7.53, 7.26, 2.47]]}}, "density": {"method": "The volume that VASP's r²SCAN+rVV10 gave after the learned potential's quench.", "known_error": "It was 4% from the measured density (root mean square) in 45 oxide glasses and dense films.", "g_per_cm3": 5.66}, "thermal_conductivity": {"method": "Calculated by the harmonic theory of Allen and Feldman, in r²SCAN+rVV10 without spin, by our plane-wave PAW DFT code. That relaxed the cell's atoms again at its volume, to 0.003 eV/Å, and found its force constants by perturbation theory, at 500 eV and Γ. They were interpolated to 4×4×4 wavevectors, with the long-ranged forces of the Born charges. A mode's diffusivity sums its couplings to the others by the heat flux, and we gave that sum's delta function a Gaussian's standard deviation of 1 meV, which is four spacings of the lower half of the modes. The modes have Bose–Einstein statistics, and the structure is frozen at every temperature. Anharmonicity, the long free paths of sound waves, any electrons' heat and a film's interfaces are left out.", "known_error": "It usually reads low, and it failed its check on films. For about 55 bulk oxide glasses at room temperature, it gave a median 0.8 of the measured value, and 0.65 to 1.1 for eight in ten. About a quarter of those were measured as diffusivities, which we multiplied by our own heat capacities. For 19 oxide and nitride films the median was 0.8 too, but that range was 0.5 to 1.6, and it predicted the changes between one laboratory's films no better than assuming none. In–Zn and In–Ga–Zn oxides read 0.45 to 0.75, and no oxide of Hf or Zr could be checked. Other temperatures are nearly unchecked, and the cold values can be much lower still, as Si₃N₄'s was at 100 K.", "at_300_k_w_per_m_k": 0.763, "along_x_y_and_z_at_300_k_w_per_m_k": [0.813, 0.741, 0.736], "by_temperature_w_per_m_k": {"100 K": 0.4, "150 K": 0.54, "200 K": 0.64, "250 K": 0.712, "300 K": 0.763, "400 K": 0.828, "500 K": 0.864, "600 K": 0.886}}, "dielectric_response": {"method": "Perturbation theory in r²SCAN+rVV10 by our DFT code, on a shifted 2×2×2 mesh, with the ions' part from the harmonic modes at Γ. One soft mode can dominate that part in a cell.", "known_error": "These weren't themselves checked against measurements. In 356 oxide cells both constants were a median 2% above those of a method in VASP, whose static constant erred by about 25% against measured oxides. That one was 1.6 to 1.8 times too high for five of nine films with much La or Zr, and only 0.4 to 0.6 of the four highest measured constants, those of Nb₂O₅, SrTa₂O₆, LaLuO₃ and a bismuth borate.", "electronic_dielectric_constant": 4.69, "static_dielectric_constant": 28.9, "mean_born_charges_e": {"La": 4.43, "Nb": 6.0, "O": -2.58}}, "run_times": ["r²SCAN+rVV10 relaxation, perturbation theory with a field and Allen–Feldman sums in our DFT code (98 atoms): 700 s on 16 vCPUs (AMD EPYC)."]}